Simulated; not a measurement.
{"formula": "Co3Rh2", "space_group": "C2/m", "property": "orbital make-up of the electronic states", "method": {"name": "r²SCAN, with Löwdin's projections of the states", "program": "our DFT code", "known_error": "In our tests on 61 crystals, our DFT code and VASP agreed within 0.05 eV on a centre and 1 point on a share nine times in ten, but another choice of orbitals often changes a share by 10 to 60% of itself, and typically moves a centre by 0.1 eV, or by 0.3 for an early metal's d and 0.7 for a metal's p."}, "notes": ["Our DFT code projects the states on free atoms' orbitals, made orthogonal by Löwdin's method, and our own script averages over energy, so counts and shares are approximate.", "A shell's centre is the mean energy of the middle 80% of its filled states, over all its element's atoms, and its marks are the means around their 10% and 90% points. Its count includes its share of the bonds, so a formally empty shell has one too.", "Energies are from the Fermi level, and states are counted down to −12 eV. A shell may have gaps between its marks, so its centre is a mean and needn't be a level. Weight in a distant band can pull a mark far out, and the centre too.", "Densities of states are of both spins, and are converged to about 5%, except beside narrow peaks and in dips. Those at the Fermi level are averaged over about 0.1 eV, so beside a steep edge they take in its tail.", "The rest of the states lies in shells that aren't named, such as most elements' outer s, or in no orbital, as between the atoms. Most metals' empty p shells aren't projected on, so their neighbours' counts and shares take in part of that weight.", "The remaining notes are on the crystal's structure and ground state.", "r²SCAN puts the magnetic metals Cr, Fe and Co too low in energy beside many of their compounds, so one that has been made can seem unstable, most of all where that element is among its competing phases.", "r²SCAN can give a metal moments that are too large, or that the real one lacks, and can choose the wrong order."], "caution": "The crystal's structure or ground state is in some doubt; see the notes after the results.", "structure": {"cell": {"a": 8.178, "b": 3.65, "c": 5.785, "beta": 134.14}, "sites": [["Co", "2a", 0, 0, 0], ["Co", "4i", 0.2015, 0, 0.5988], ["Rh", "4i", 0.4071, 0, 0.203]], "relaxed_in": "r²SCAN", "starting_structure": "a calculated one from the Alexandria database"}, "values": {"filled_shells": {"Co 3d": {"electrons_per_atom": 7.6, "centre_eV": -2.94, "lower_mark_eV": -5.1, "upper_mark_eV": -0.9}, "Rh 4d": {"electrons_per_atom": 8.4, "centre_eV": -3.1, "lower_mark_eV": -5.4, "upper_mark_eV": -0.8}}, "states_at_the_fermi_level_per_eV_per_atom": 0.85, "mean_states_per_eV_per_atom_in_ranges_from_the_fermi_level": {"−1.5 to 0 eV": 1.24, "−0.3 to 0 eV": 0.81, "0 to 0.3 eV": 0.89, "0 to 1.5 eV": 1.13}, "shares_at_the_fermi_level_percent": {"Co 3d": 59, "Rh 4d": 32, "the rest": 9}, "states_at_the_fermi_level_per_eV_per_atom_of_its_element": {"Co 3d": 0.83, "Rh 4d": 0.67}}, "ground_state": {"method": "r²SCAN", "program": "our DFT code", "energy_above_hull_meV_per_atom": 49, "magnetic_order": "ferromagnetic"}, "notes_on_the_results": {"notes": ["Within 1.5 eV of the Fermi level the density of states, per eV and atom and averaged over about 0.1 eV, is highest (1.69) at −1.35 eV. Within 1.5 eV of the Fermi level it is lowest (0.73) at the upper end of that range.", "The remaining notes are on the crystal's structure and ground state.", "The ground state leaves out spin–orbit coupling, which is strong on Rh, and can change or remove the moments, and with them the order and any gap."]}, "run_times": {"this_property": ["Our DFT code, r²SCAN single point with density of states (5 atoms, 11×11×11 k-mesh, 21×21×21 k-mesh for the density of states, spin-polarised): 1.8 min on 16 vCPUs (Intel Xeon)."]}}